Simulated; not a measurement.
{"formula": "Y4MgZn5", "space_group": "P4/mmm", "property": "Bader charges", "method": {"name": "r²SCAN, with Bader's analysis of the density", "program": "our DFT code", "known_error": "In our tests on over 100 crystals, our DFT code's and VASP's mean charges of an element differed by 0.01 e in the median, and by about 0.3 e at most, in perchlorates, where our DFT code's match a calculation with all the electrons."}, "notes": ["A Bader charge is not an oxidation state: in a salt it's usually smaller, and in an alloy it also counts how the atoms share the space.", "Our own script averages the atoms' charges, and gives any maximum of the density on a bond between two like atoms of a non-metal or metalloid to those atoms.", "Electrons between the atoms, as in an electride, count as an atom's unless the density has a maximum there."], "structure": {"cell": {"a": 3.512, "c": 17.508}, "sites": [["Y", "2g", 0, 0, 0.1921], ["Y", "2g", 0, 0, 0.3972], ["Mg", "1a", 0, 0, 0], ["Zn", "1d", 0.5, 0.5, 0.5], ["Zn", "2h", 0.5, 0.5, 0.0857], ["Zn", "2h", 0.5, 0.5, 0.2953]], "relaxed_in": "r²SCAN", "starting_structure": "a calculated one from the Alexandria database"}, "values": {"mean_charges_e": {"Y": 1.46, "Mg": 1.49, "Zn": -1.47}, "mean_basin_volumes_Å3": {"Y": 17.5, "Mg": 7.2, "Zn": 27.8}}, "ground_state": {"method": "r²SCAN", "program": "our DFT code", "energy_above_hull_meV_per_atom": 61, "magnetic_order": "none"}, "run_times": {"this_property": ["Our DFT code, r²SCAN single point with Bader charges (10 atoms, 392 k-points): 26 s on 4 vCPUs (AMD EPYC)."]}}